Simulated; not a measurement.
{"formula": "FeNi5Pt2", "space_group": "Pbam", "property": "plasma frequency and Fermi velocity", "method": {"name": "r²SCAN", "program": "The DFT code and BoltzTraP2 26.3.1", "known_error": "In our tests on 28 metals, its plasma frequencies missed the measured ones by 13% in the median and were mostly too high, most of all in the magnets Fe and FeSn, at 1.7 and 2.6 times the measured."}, "notes": ["BoltzTraP2 interpolated the bands from 8990 irreducible k-points. The sums over the Fermi surface are at 300 K, without spin–orbit coupling. The plasma frequency is Drude's, unscreened. All electrons are taken to have one mean free path λ, which isn't calculated. Correlations that make electrons heavier are left out.", "These are the figures of the magnetic order that is given, and can change much with that order.", "The remaining notes are on the crystal's structure and ground state.", "r²SCAN puts the magnetic metals Cr, Fe and Co too low in energy beside many of their compounds, so one that has been made can seem unstable, most of all where that element is among its competing phases.", "r²SCAN can give a metal moments that are too large, or that the real one lacks, and can choose the wrong order."], "values": {"plasma_frequency_eV": 5.61, "rms_fermi_velocity_1e5_m_per_s": 4.59, "resistivity_times_mean_free_path_1e-16_ohm_m2": 10.1, "lowest_plasma_frequency_eV": 5.44, "highest_plasma_frequency_eV": 5.84, "resistivity_times_mean_free_path_along_best_axis_1e-16_ohm_m2": 8.96, "resistivity_times_mean_free_path_along_worst_axis_1e-16_ohm_m2": 11.0, "spin_polarisation_of_current_percent": 70}, "structure": {"cell": {"a": 5.144, "b": 10.32, "c": 3.635}, "sites": [["Fe", "2a", 0, 0, 0], ["Ni", "2c", 0, 0.5, 0], ["Ni", "4g", 0.0042, 0.2467, 0], ["Ni", "4h", 0.2476, 0.6254, 0.5], ["Pt", "4h", 0.2499, 0.874, 0.5]], "relaxed_in": "r²SCAN", "starting_structure": "a calculated one from the Alexandria database"}, "ground_state": {"method": "r²SCAN", "program": "dft", "energy_above_hull_meV_per_atom": 2, "magnetic_order": "ferromagnetic"}, "notes_on_the_results": {"notes": ["The plasma frequency is 5.84 eV along a, 5.55 along b and 5.44 along c, with a root mean square of 5.61.", "The resistivity times λ is 8.96 × 10⁻¹⁶ Ω m² along a, 10.6 along c and 11.0 along b, with a harmonic mean of 10.1.", "The mean plasma frequency is 5.17 eV for the majority spin and 2.19 eV for the minority spin, which add in squares. In these sums the two spins have 0.15 and 0.54 states per eV and atom, with root-mean-square velocities of 9.03 and 2.03 × 10⁵ m/s. With one relaxation time, the current's spin polarisation is 70%, in favour of the majority spin."]}, "run_times": {"this_property": ["r²SCAN single point with band energies, 70 runs (16 atoms, 448 k-points, spin-polarised): from 31 s (bands at 80 k-points) to 3.0 min (bands at 243 k-points) on 16 vCPUs, summing to 87 min.", "BoltzTraP2, band interpolation and Boltzmann transport, 4 runs (16 atoms): from 42 s (28 bands, 80 irreducible k-points) to 75 s (31 bands, 1,235 irreducible k-points) on 4 vCPUs (AMD EPYC), summing to 3.6 min.", "BoltzTraP2, band interpolation and Boltzmann transport, 2 runs (16 atoms, 31 bands): 87 s (3,367 irreducible k-points) and 6.2 min (8,990 irreducible k-points) on 32 vCPUs.", "Together these used 28 vCPU-hours."]}}